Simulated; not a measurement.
{"formula": "Hf4Rh12P", "space_group": "Im-3m", "property": "optical response and colour of a metal", "method": {"name": "r²SCAN", "program": "dft", "known_error": "In our tests on 21 metals, its reflectance near 633 nm missed the measured one by 4 percentage points in the median, but by 19 to 28 in copper, TiN and AuAl₂, and in an earlier test by 38 in VN."}, "notes": ["The spectrum is that of independent particles, without local fields or spin–orbit coupling. The free electrons' damping isn't calculated, but taken as 0.1 eV. The transitions between bands are smeared by 0.1 eV, and their lifetimes, which would smooth peaks and dips, are left out.", "A reflectance is a flat surface's at normal incidence, and the colour is that of its mirror reflection in daylight. They and ε are means over polarisations. The film is free-standing and has that mean ε, and the sunlight is AM1.5G. The sphere is far smaller than the wavelength, and a value for a range is a mean over photon energy. The dip is the lowest clear local minimum from 390 to 750 nm, and its place is only rough.", "The lowest plasmon is taken as the first energy at which ε₁ rises through zero with an ε₂ under 2, or under 5 if that zero is sharp. The strongest peak of energy loss can lie far higher. Over 8 eV ε₁ often grazes zero, so the plasmon can be many eV wide, and another zero could have counted. Its energy hasn't been tested against measurement."], "structure": {"cell": {"a": 8.001}, "sites": [["Hf", "8c", 0.25, 0.25, 0.25], ["Rh", "12d", 0.25, 0, 0.5], ["Rh", "12e", 0.2717, 0, 0], ["P", "2a", 0, 0, 0]], "relaxed_in": "r²SCAN", "starting_structure": "a guess, made by putting other elements into another crystal's structure, and relaxing or resizing it with learned potentials"}, "values": {"unscreened_plasma_energy_of_free_electrons_eV": 4.0, "lowest_plasmon_eV": 10.39, "interband_onset_eV": null, "reflectance_percent": {"450 nm": 55, "550 nm": 52, "633 nm": 49, "650 nm": 48}, "permittivity_at_633_nm": {"ε1": 13, "ε2": 20}, "dip_in_reflectance": {"wavelength_nm": 690, "reflectance_percent": 47}, "interband_ε2": {"0.5 eV": 58, "0.75 eV": 54, "1 eV": 29, "1.25 eV": 18, "1.5 eV": 21, "2 eV": 21, "3 eV": 25, "5 eV": 9.2}, "colour_CIELAB": {"L*": 78, "a*": -3, "b*": -3, "C*": 4}, "sunlight_absorbed_by_an_opaque_piece_percent": 43, "daylight_through_a_10_nm_film_percent": 17, "absorption_of_a_small_sphere_in_water_um2_per_um3": {"400 to 700 nm": 8.6, "700 to 1350 nm": 5.7}, "mean_interband_ε2_from_800_to_2500_nm": 34}, "ground_state": {"method": "r²SCAN", "program": "dft", "energy_above_hull_meV_per_atom": 0, "magnetic_order": "none"}, "notes_on_the_results": {"notes": ["The mean ε₁ first rises through zero at 1.27 eV, but with an ε₂ of 18 that is too damped to count as a plasmon. The lowest zero that is sharp, or has little loss, is the plasmon at 10.39 eV.", "Up to 8 eV, the mean ε₂ of the transitions between bands has a local peak of 31 at 2.5 eV. It is already over 1 at 0.3 eV, the lowest energy that is looked at, so no onset is given. A clear window, in which it stays under 1 just above the plasmon, is looked for only where the plasmon lies under 5 eV.", "Between 0.5 and 5 eV, a small sphere of it in water absorbs with its most prominent peak at 1.28 eV, where its cross-section for each volume is 7.3 μm² per μm³ and ε is 0.35 + 18i. By 5 eV that cross-section has risen further, to 55. The sphere's plasmon needs ε₁ near −3.5 and a small ε₂."]}, "run_times": {"this_property": ["r²SCAN single point with independent-particle optics (17 atoms, 7×7×7 k-mesh, 317 bands, k·p interpolation between the k-points): 7.4 min on 4 vCPUs (Intel Xeon)."]}}